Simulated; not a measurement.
{"formula": "C11H19NO4", "space_group": "P1", "property": "refractive index and optical absorption", "method": {"name": "r²SCAN+rVV10 by independent particles, moved to HSE06's gap, without excitons, local fields, phonons or spin–orbit coupling", "program": "dft", "known_error": "In our tests on three crystals of molecules or rare-gas atoms the refractive index was 6 to 9% too high, partly because their relaxed cells are denser than the measured ones."}, "notes": ["The onsets rest on HSE06's gap, which is too narrow in such crystals, and leave out excitons, which lower a real edge and so take back much of that error, or reverse it. In our two tests, that gap lay 0.3 and 0.4 eV above the measured edge of absorption.", "Coordinates of k are in the reciprocal axes of the conventional cell.", "The remaining notes are on the crystal's structure and ground state.", "In a crystal of molecules, the gap in r²SCAN+rVV10 was typically 35 to 45% narrower than by G₀W₀ in our tests."], "caution": "Some of these results are doubtful; see the notes after them.", "structure": {"cell": {"a": 5.721, "b": 6.582, "c": 8.276, "alpha": 70.68, "beta": 76.67, "gamma": 84.23}, "sites": [["C", "1a", 0, 0, 0], ["C", "1a", 0.0357, 0.0857, 0.6896], ["C", "1a", 0.0961, 0.2884, 0.1036], ["C", "1a", 0.1862, 0.053, 0.8271], ["C", "1a", 0.248, 0.6389, 0.4091], ["C", "1a", 0.5156, 0.6085, 0.4057], ["C", "1a", 0.6037, 0.3791, 0.4193], ["C", "1a", 0.5743, 0.6797, 0.5484], ["C", "1a", 0.6574, 0.7547, 0.0862], ["C", "1a", 0.8566, 0.9057, 0.779], ["C", "1a", 0.9024, 0.2009, 0.0512], ["H", "1a", 0.0726, 0.8872, 0.1077], ["H", "1a", 0.1386, 0.0786, 0.563], ["H", "1a", 0.153, 0.5543, 0.5419], ["H", "1a", 0.1952, 0.5706, 0.32], ["H", "1a", 0.2902, 0.1927, 0.8077], ["H", "1a", 0.1951, 0.8093, 0.3772], ["H", "1a", 0.3101, 0.9152, 0.8283], ["H", "1a", 0.2926, 0.5333, 0.0374], ["H", "1a", 0.5326, 0.2733, 0.5511], ["H", "1a", 0.4807, 0.5818, 0.6774], ["H", "1a", 0.5408, 0.3239, 0.3268], ["H", "1a", 0.5173, 0.8479, 0.5298], ["H", "1a", 0.6902, 0.9374, 0.7314], ["H", "1a", 0.7995, 0.367, 0.3966], ["H", "1a", 0.767, 0.6657, 0.5434], ["H", "1a", 0.7526, 0.1541, 0.1635], ["H", "1a", 0.8372, 0.3234, 0.9444], ["H", "1a", 0.9345, 0.7516, 0.7656], ["H", "1a", 0.9398, 0.2415, 0.6674], ["O", "1a", 0.1563, 0.4884, 0.0024], ["O", "1a", 0.1935, 0.1863, 0.2231], ["O", "1a", 0.534, 0.6383, 0.0511], ["O", "1a", 0.6568, 0.7591, 0.2465], ["N", "1a", 0.8118, 0.8964, 0.9627]], "relaxed_in": "r²SCAN+rVV10", "starting_structure": "a measured one from the Crystallography Open Database"}, "values": {"refractive_index_at_long_wavelengths": 1.58, "electronic_permittivity": 2.48, "refractive_index_at_589_nm": 1.59, "refractive_index_at_589_nm_by_polarisation": {"at 49° from a": 1.53, "at 16° from c": 1.61, "at 41° from b": 1.63}, "birefringence_at_long_wavelengths": 0.091, "birefringence_at_589_nm": 0.096, "abbe_number": 64, "onset_of_direct_absorption_at_1_per_μm_eV": 6.29, "onset_above_band_gap_eV": 0.09, "onset_of_direct_absorption_at_10_per_μm_eV": 6.33, "direct_absorption_at_589_nm_per_μm": 0, "efficiency_of_an_ideal_solar_cell_0.5_μm_thick_by_direct_absorption_percent": 0.0}, "ground_state": {"method": "r²SCAN+rVV10", "program": "dft", "energy_above_hull_meV_per_atom": 112, "magnetic_order": "none"}, "notes_on_the_results": {"notes": ["Every transition is moved up by 1.17 eV, which makes the least direct gap 6.29 eV, as in HSE06. The band gap in HSE06 is 6.19 eV, and without phonons nothing is absorbed between the two.", "The transition across r²SCAN+rVV10's least direct gap, at the zone-boundary point k = (0.5, 0.5, 0.5), is weak: its Kane energy 2|p|²/m is 0.17 eV, as a mean over polarisations. The first transition at that point whose mean Kane energy is 1 eV or more lies 0.84 eV higher. But absorption is strong just above that gap, so the transition across the least direct gap doesn't describe the edge.", "Some polarisation reaches 1 per μm at 6.29 eV, but from 6.58 to 6.78 eV none does, and only at 7.02 eV do they all. The first polarisation lies at 32° from b and the last at 55° from a, 85° apart. In between, the strongest absorption falls back to 0.00 per μm, at 6.66 eV.", "Up to 13 eV, the mean ε₂, smoothed by 0.1 eV, has peaks of 0.42 at 6.4 eV, 1.1 at 7.3 eV and 1.5 at 8.2 eV.", "A weaker band lies below the main absorption, and the onset at 1 per μm may be either's.", "The remaining notes are on the crystal's structure and ground state.", "Its volume ends 10% smaller than in the measured structure from which it began. The calculation leaves out thermal and zero-point expansion."]}, "run_times": {"this_property": ["HSE06 single point with band energies (35 atoms, 24 k-points, bands at 4 k-points): 21 s on 16 vCPUs (AMD EPYC).", "r²SCAN+rVV10 single point with independent-particle optics (35 atoms, 72 k-points, 36-point k-mesh for the optics, 122 bands, k·p interpolation between the k-points): 24 s on 16 vCPUs (AMD EPYC).", "r²SCAN+rVV10 single point with independent-particle optics (35 atoms, 72 k-points, 1 k-point for the optics, 54 empty bands): 23 s on 16 vCPUs (AMD EPYC).", "Together these used 18 vCPU-minutes."]}}